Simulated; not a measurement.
{"formula": "Na3NiSc2O6", "space_group": "C2/m", "property": "a calculation that gave no result", "of": {"calculation": "magnetocrystalline anisotropy", "settings": {"functional": "r2SCAN", "self-consistent": false}}, "method": {"name": "magnetocrystalline anisotropy, for the crystal as relaxed in r²SCAN+U (U = 2.4 eV on Ni)", "program": "dft"}, "notes": ["The remaining notes are on the crystal's structure and ground state.", "In our tests on oxides, the gap in r²SCAN with a U missed measured ones by 0.5 eV on average, and was about as often too wide as too narrow.", "r²SCAN+U can choose the wrong magnetic order, or give one to a crystal that really has none."], "caution": "The crystal's structure or ground state is in some doubt; see the notes after the results.", "structure": {"cell": {"a": 5.297, "b": 9.313, "c": 5.638, "beta": 107.53}, "sites": [["Na", "2a", 0, 0, 0], ["Na", "4g", 0, 0.337, 0], ["Ni", "2d", 0, 0.5, 0.5], ["Sc", "4h", 0, 0.1698, 0.5], ["O", "4i", 0.2553, 0, 0.6932], ["O", "8j", 0.2353, 0.3357, 0.7096]], "relaxed_in": "r²SCAN+U (U = 2.4 eV on Ni)", "starting_structure": "a calculated one from the Alexandria database"}, "ground_state": {"method": "r²SCAN+U", "program": "dft", "energy_above_hull_meV_per_atom": 45, "magnetic_order": "antiferromagnetic", "kind_of_order_is_decided_in_this_method": false}, "notes_on_the_results": {"notes": ["The anisotropy is not settled, since second variation couldn't be solved, and self-consistent runs alone aren't made for an order of so low a symmetry. The finest k-mesh has 75 points, with a smearing of 0.05 eV.", "The remaining notes are on the crystal's structure and ground state.", "The magnetic order is undecided, since the lowest states are too close to rank with confidence.", "The gap depends on the order: in r²SCAN+U and on the same k-points, another state, with a net moment of 1.0 μB per formula unit, has a gap that is 0.19 eV narrower."]}, "run_times": {"this_calculation": ["r²SCAN single point with force-theorem magnetic anisotropy, stopped by an error (24 atoms, 75 k-points, spin-polarised): 32 s on 16 vCPUs (AMD EPYC).", "r²SCAN single point (24 atoms, 75 k-points, spin-polarised): 36 s on 16 vCPUs (Intel Xeon).", "pymatgen, Ewald sums of magnetic dipoles: 1 s on 4 vCPUs (AMD EPYC).", "Together these used 18 vCPU-minutes."]}}